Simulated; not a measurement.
{"formula": "Cu4In", "space_group": "I4/m", "property": "electric field gradients and quadrupole couplings", "method": {"name": "r²SCAN", "program": "dft", "known_error": "In our tests on 74 crystals, 83 quadrupole couplings of various elements lay typically 10% from the measured ones, and within 25% four times in five, though small ones can be far off."}, "notes": ["The gradients are for atoms at rest. Vzz is the tensor's principal value of largest size. A coupling is the size of eQVzz/h, for the isotope's tabulated quadrupole moment Q (Stone, IAEA, INDC(NDS)-0833, 2021).", "Spin–orbit coupling is left out, which can move the gradients at and beside In. In our tests it moved some heavy elements' by next to nothing, and Bi's in Bi₂Se₃ by over half."], "caution": "Some of these results are doubtful; see the notes after them.", "structure": {"cell": {"a": 5.99, "c": 3.723}, "sites": [["Cu", "8h", 0.1892, 0.4051, 0], ["In", "2a", 0, 0, 0]], "relaxed_in": "r²SCAN", "starting_structure": "a calculated one from the Alexandria database"}, "values": {"sites": {"Cu": {"Vzz_1e21_V_per_m2": 1.25, "asymmetry": 0.81, "Vzz_axis": "at right angles to c", "isotope": "63Cu", "quadrupole_coupling_size_MHz": 6.66, "highest_NQR_line_MHz": 3.68}, "In": {"Vzz_1e21_V_per_m2": 1.82, "asymmetry": 0.0, "isotope": "115In", "quadrupole_coupling_size_MHz": 34.0, "highest_NQR_line_MHz": 5.67}}}, "ground_state": {"method": "r²SCAN", "program": "dft", "energy_above_hull_meV_per_atom": 40, "magnetic_order": "none"}, "notes_on_the_results": {"notes": ["By Löwdin's projections, Cu's d orbitals hold 9.78 electrons, and dxy + dx²−y² − (dxz + dyz)/2 − dz² is +0.01, with z along the axis of Vzz. These counts move charge from anions to cations, so they compare only between sites with like neighbours, and to about 0.03 electron. A positive imbalance makes Vzz more positive, but uneven p orbitals, which aren't counted, often outweigh it.", "At In, a coarser mesh of k-points may change the gradient by up to a quarter, or by 0.04 × 10²¹ V/m² where it is small.", "Where the asymmetry is near 1, Vzz's sign and axis say little.", "The remaining notes are on the crystal's structure and ground state.", "The crystal's relaxation began in space group C2/m with 5 atoms in the primitive cell, and ended within 0.03 Å of the higher symmetry of space group I4/m."]}, "run_times": {"this_property": ["r²SCAN single point with electric field gradients, 2 runs (5 atoms): 16 s (2,916 k-points) and 29 s (6,000 k-points) on 16 vCPUs (AMD EPYC).", "r²SCAN single point (5 atoms, 1,296 k-points): 37 s on 4 vCPUs (AMD EPYC).", "Together these used 14 vCPU-minutes."]}}